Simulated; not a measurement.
{"formula": "CsRbB2Cl8", "space_group": "P-3", "property": "spin–orbit splittings at the band edges", "method": {"name": "r²SCAN with spin–orbit coupling", "program": "dft", "known_error": "In our tests on 11 semiconductors with no atom heavier than tellurium, r²SCAN's split-off energies were typically 5% under the measured ones (in Carrier and Wei, arXiv:cond-mat/0403409), while its gaps are usually too narrow, and its spin splittings have had only one test against measurement (Sakano et al., arXiv:1205.3005)."}, "notes": ["The bands, and so the gap, were made self-consistent with spin–orbit coupling, with no atom moved.", "The crystal has an inversion, which with time reversal keeps every level twofold, so no band's spins are split.", "The remaining notes are on the crystal's structure and ground state.", "The gap of a halide in r²SCAN+rVV10 is typically 25 to 35% too narrow, by our tests."], "structure": {"cell": {"a": 6.254, "c": 9.726}, "sites": [["Cs", "1a", 0, 0, 0], ["Rb", "1b", 0, 0, 0.5], ["B", "2d", "1/3", "2/3", 0.2247], ["Cl", "2d", "1/3", "2/3", 0.0342], ["Cl", "6g", 0.0265, 0.4214, 0.2876]], "relaxed_in": "r²SCAN+rVV10", "starting_structure": "a calculated one from the Alexandria database"}, "values": {"r²SCAN_gap_without_the_coupling_eV": 6.58, "r²SCAN_gap_with_the_coupling_eV": 6.55, "valence_top_at": "Γ", "conduction_bottom_at": "Γ", "valence_spin_splitting_meV": 0, "valence_spin_splitting_coefficient_α_eV_Å": 0, "conduction_spin_splitting_meV": 0, "conduction_spin_splitting_coefficient_α_eV_Å": 0}, "ground_state": {"method": "r²SCAN+rVV10", "program": "dft", "energy_above_hull_meV_per_atom": 19, "magnetic_order": "none"}, "notes_on_the_results": {"notes": ["Without the coupling, neither edge is a threefold level that lies clear of the other bands, so no split-off energy is given."]}, "run_times": {"this_property": ["r²SCAN single point, 2 runs (12 atoms): 4 s (36 k-points) and 7 s (150 k-points) on 4 vCPUs (AMD EPYC).", "r²SCAN single point with band energies, 2 runs (12 atoms, 36 k-points): 17 s (bands at 3 k-points) and 21 s (bands at 38 k-points) on 4 vCPUs (Intel Xeon).", "r²SCAN+SOC single point with band energies (12 atoms, 36 k-points, with a search for the band edges over many further k-points): 21 s on 16 vCPUs (Intel Xeon).", "Together these used 8.9 vCPU-minutes."]}}